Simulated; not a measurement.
{"formula": "Ca(OH)Br", "space_group": "C2/m", "property": "effective masses", "method": {"name": "r²SCAN+rVV10 without spin–orbit coupling or phonons, as the bare bands' conductivity masses, averaged over each edge's carriers at 300 K", "program": "The DFT code and BoltzTraP2 26.3.1", "known_error": "In our tests against HSE06 with spin–orbit coupling, r²SCAN's mean masses were 8% off for the electrons of 12 semiconductors and 13% off for the holes of nine, which were mostly too light."}, "notes": ["A carrier's mass is the harmonic mean over directions.", "The distance to the next band is the least at one k-point, among the states within 0.1 eV of the edge.", "The remaining notes are on the crystal's structure and ground state.", "The gap in r²SCAN+rVV10 is typically 20 to 30% too narrow, by our tests."], "caution": "The crystal's structure or ground state is in some doubt; see the notes after the results.", "structure": {"cell": {"a": 10.942, "b": 4.011, "c": 6.776, "beta": 107.76}, "sites": [["Ca", "4i", 0.2074, 0, 0.2747], ["O", "4i", 0.3471, 0, 0.609], ["H", "4i", 0.4385, 0, 0.6318], ["Br", "4i", 0.1049, 0, 0.8162]], "relaxed_in": "r²SCAN+rVV10", "starting_structure": "a calculated one, made by putting other elements into a structure from the Materials Project or the Crystallography Open Database and relaxing it with the learned potential PET-OMat"}, "values": {"electron_mass_mₑ": 0.37, "electron_masses_by_direction_mₑ": {"along b": 0.35, "at 19° from the normal to the bc plane": 0.38, "at 19° from c": 0.4}, "electron_density_of_states_mass_mₑ": 0.37, "effective_density_of_conduction_states_at_300_K_per_cm3": 5.6e+18, "conduction_bottom_at": "Γ", "distance_to_the_next_conduction_band_eV": 1.54, "hole_mass_mₑ": 1.5, "hole_masses_by_direction_mₑ": {"along b": 0.62, "at 8° from [101]": 3.0, "at 20° from [10−1]": 12}, "hole_density_of_states_mass_mₑ": 3.1, "effective_density_of_valence_states_at_300_K_per_cm3": 1.3e+20, "valence_top_at": "Γ", "distance_to_the_next_valence_band_eV": 0.15}, "ground_state": {"method": "r²SCAN+rVV10", "program": "dft", "energy_above_hull_meV_per_atom": 0, "magnetic_order": "none"}, "notes_on_the_results": {"notes": ["The remaining notes are on the crystal's structure and ground state.", "The crystal's strongest bonds, judged by their lengths, formed layers before its relaxation, and now form a three-dimensional network."]}, "run_times": {"this_property": ["r²SCAN+rVV10 single point with band energies, 2 runs (8 atoms, 72 k-points): 11 s (bands at 1 k-point) and 14 s (bands at 109 k-points) on 4 vCPUs (Intel Xeon).", "r²SCAN+rVV10 single point with band energies, 4 runs (8 atoms, 72 k-points): from 5 s (bands at 258 k-points) to 8 s (bands at 320 k-points) on 16 vCPUs (Intel Xeon), summing to 27 s.", "BoltzTraP2, band interpolation and Boltzmann transport (8 atoms, 5 bands, 622 irreducible k-points): 12 s on 4 vCPUs (AMD EPYC).", "Together these used 9.7 vCPU-minutes."]}}